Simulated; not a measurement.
{"formula": "ZnV2O6", "space_group": "Pbcn", "property": "point defect", "of": {"defect": "interstitial H"}, "method": {"name": "r²SCAN supercell at one k-point, searched from several starting structures in PBEsol, corrected for its size, and set against HSE06's band edges", "program": "VASP 6.6.1, with our DFT code for the band edges and the permittivity, our DFT code for the search for higher spins, and pydefect 0.10.1 for the correction", "known_error": "This sort of defect wasn't checked systematically, but donors' levels deeper than 0.1 eV were 0.4 eV from measured ones on average, and anion vacancies' 0.6 eV; formation energies were 0.5 eV off for Schottky and Frenkel pairs, nearly all in halides, and a like calculation of neutral oxygen vacancies was 0.8 eV off."}, "notes": ["Charges from +1 to −1 were calculated, in a supercell of 144 atoms whose images lie 11.1 Å apart. There, at one mean-value k-point, away from Γ, VASP relaxed eleven defect structures with PBEsol, and then, with r²SCAN, the best at each charge that the defect held. A relaxation stops, often at its first step in the second functional, once it is predicted to gain under 4 meV more in the first or 8 meV in the second, and that gain is counted. One that runs out of steps may have up to 50 meV left. The size correction (after Kumagai and Oba) uses a static permittivity of 22 to 34 by axis.", "Only its likeliest places were calculated, so a lower one may have been missed. Only the nearest neighbours are listed, so longer bonds may be left out. In such a compound of V, HSE06's gap may be too wide as well as too narrow, and the levels' depths err with it. The edges' error also passes into the formation energies of charged states, and of those with a shallow or localised carrier.", "The remaining notes are on the crystal's structure and ground state.", "In our tests on thirteen oxides of pentavalent V, the gap in r²SCAN was from 13% narrower than the measured one to 30% wider, and more often wider."], "caution": "Some of these results are doubtful; see the notes after them.", "structure": {"cell": {"a": 13.515, "b": 5.589, "c": 4.778}, "sites": [["Zn", "4c", 0, 0.188, 0.25], ["V", "8d", 0.1627, 0.3158, 0.7464], ["O", "8d", 0.0837, 0.1247, 0.5988], ["O", "8d", 0.0984, 0.3997, 0.0516], ["O", "8d", 0.2467, 0.3644, 0.4046]], "relaxed_in": "r²SCAN", "starting_structure": "a calculated one from the Materials Cloud three-dimensional crystals database, as copied in the data set Massive Atomic Diversity"}, "values": {"host_band_gap_eV": 3.51, "stable_charges": [1, 0], "further_charges_may_be_stable": true, "transition_levels": [{"charges": "+1/0", "above_valence_band_eV": 2.63, "below_conduction_band_eV": 0.87}], "formation_energy_with_fermi_level_at_valence_band_top_eV": {"+1": -2.18, "0": 0.45}, "formation_energy_with_fermi_level_in_mid_gap_eV": -0.43, "growth_for_these_energies": {"favours_the_defect": "most", "chemical_potentials_from_elements_at_0_K_eV": {"H": -0.86}, "in_equilibrium_with": ["the phases into which the crystal would decompose, in its place", "solid V₂O₅ from our own calculations", "solid H₂O from the Materials Project", "solid V₆O₁₃ from the Materials Project"]}, "unpaired_electrons": {"+1": 0, "0": 1}, "capture_of_a_carrier": {"charge_before": 0, "captures": "hole", "zero_phonon_line_eV": 2.63, "relaxation_energy_eV": 0.73, "mean_phonon_energy_meV": 81, "huang_rhys_factor": 9.1, "classical_barrier_to_nonradiative_capture_eV": 1.23, "emission_peak_if_radiative_eV": 1.9, "emission_width_at_300_K_eV": 0.6}}, "ground_state": {"method": "r²SCAN", "program": "our DFT code", "energy_above_hull_meV_per_atom": 11, "magnetic_order": "none"}, "notes_on_the_results": {"notes": ["Aligned by the mean electrostatic potential, HSE06's valence-band top lies 0.64 eV below r²SCAN's, and its conduction-band bottom 0.45 eV above r²SCAN's, whose gap is 2.41 eV with the supercell's settings. Unless it is said below, a deep level stays put while those edges move, so its depth changes by that edge's shift.", "At a charge of +1, it has 1 O at 1.01 Å. At a charge of 0, with one unpaired electron and 71% of the atoms' spin on one V, it has 1 O at 0.99 Å.", "These energies put the crystal 11 meV per atom above its competing phases of other formulas, which is within the functional's error, so it is taken as level with them, which narrows the chemical potentials' range or fixes them. From H₂ gas at 1000 K and 1 bar, whatever else that would form, H⁺ costs −2.34 eV with the Fermi level at the valence-band top.", "Where a closed shell's last filled and first empty orbitals lay close in energy and were at least partly localised, our DFT code relaxed it in r²SCAN both without spin and as a triplet. For the charge of −1, where they lay 0.01 eV apart, the triplet was then relaxed in VASP too, and there it lies 0.87 eV lower than the closed shell once the spread carriers have moved with the band edges (0.42 eV lower before), and so takes its place. No state with opposed spins and no net moment was sought.", "At a charge of 0 the defect can capture a hole from the valence-band top, which frees 2.63 eV. The atoms then move, by 1.8 amu^½ Å in mass-weighted distance, and give 0.73 eV to phonons, so the emission peaks at 1.90 eV. Of that relaxation, 0.17 eV is the correction for the cell's size, mostly for the ions' polarisation beyond it. The motion and its forces are only those within the cell. By the forces that set off that motion, the phonons' mean energy is 81 meV, and so the Huang–Rhys factor is 9.1. That makes the band 0.57 eV wide at half its height in the cold, and 0.60 eV at 300 K. The two states' parabolas cross 1.2 eV up, which is the classical barrier to capture without light. Any error in HSE06's gap passes into these energies. Stiff modes rule the phonons' mean energy, so the Huang–Rhys factor is a lower bound. The hole is taken from its band's edge, though by this method it first traps itself in this crystal, by 0.33 eV, which would lower the zero-phonon line by as much. In our tests in GaN, this method's emission peaks were 0.15 to 0.9 eV too low.", "These further numbers aren't settled. A state at a charge of −1 isn't counted, since a carrier is too loosely held for this method to be trusted on its energy. If it is counted, then by r²SCAN's own states, at +1, 0 and −1, (0/−1) lies 0.06 eV below the conduction-band bottom. A carrier in a wide orbital is counted from its band edge there, and moves with it from r²SCAN to HSE06. The energy of so spread an electron depends on the cell. At its one k-point, the perfect crystal's lowest empty level lies 0.00 eV above the conduction-band bottom.", "H₂ and O₂ are taken as no richer than at 1000 K and 1 bar, and all else is at 0 K. Steam and hydrogen's other gaseous compounds are counted only as solids at 0 K, so in a crystal that hydrogen reduces easily the true formation energy is higher. With the Fermi level less than 2.18 eV above the valence-band top its energy is below zero, so it would form until it had pushed the Fermi level back.", "The remaining notes are on the crystal's structure and ground state.", "Another structure of this formula, one from the Materials Project in space group C2/m, lies 6 meV per atom below the crystal."]}, "run_times": {"this_property": ["Our DFT code, r²SCAN single point (36 atoms, 24 k-points): 17 s on 4 vCPUs (AMD EPYC).", "Our DFT code, HSE06 single point with band energies (36 atoms, 24 k-points, bands at 6 k-points): 4.4 min on 16 vCPUs (AMD EPYC).", "Our DFT code, r²SCAN single point with band energies (36 atoms, 64 k-points, bands at 4 k-points): 8 s on 16 vCPUs (AMD EPYC).", "Our DFT code, r²SCAN DFPT Γ-point phonons, permittivity and Born charges with their ground state (36 atoms, 40 k-points, further k-points of its own for the field's response): 1.8 min on 16 vCPUs (AMD EPYC).", "pydefect, finite-size charge corrections, 15 runs: 2 to 5 s each on 4 vCPUs, summing to 44 s.", "Our DFT code, r²SCAN relaxation of a supercell's atoms, to compare its spins (145 atoms, 1 k-point, 5 steps): 7.3 min on 4 vCPUs (Intel Xeon).", "Our DFT code, r²SCAN relaxation of a supercell's atoms, to compare its spins (145 atoms, 1 k-point, spin-polarised, 8 steps): 6.3 min on 16 vCPUs (Intel Xeon).", "Its runs, timed or not, include those on the perfect crystal, and any on an element, but not those behind its hull of competing phases."]}}